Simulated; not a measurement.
{"material": "amorphous SiO₂/largely crystalline HfO₂ with an oxide layer of 75% Ta and 25% P", "family": "dipole layers between amorphous silica and largely crystalline hafnia", "design": {"dopant": "Ta", "codopant": "P", "share": 25}, "added_cations_1e14_per_cm2": {"P": 1.81, "Ta": 5.44}, "method": "Learned potentials made this structure. NEP89 quenched the two films, and PET-MAD relaxed them, and then, with every mass set to 25 u, melted the middle of the stack at 5000 K, held it at 3200 K for 4.5 ps, cooled it to 1400 K in 9 ps and then to 100 K, and relaxed it. r²SCAN at 500 eV (PAW, Γ point, dipole correction) then relaxed it for up to 12 steps, towards 0.12 eV/Å. Atoms tagged 0 stayed where the potentials put them, and those tagged 2 moved as one body. The undoped stacks' and crystalline oxides' values were calculated beforehand in the DFT code, with the same PAW files. A threshold shift is the vacuum step of a blank, which is the same stack with a layer of HfO₂, less this stack's. In trials with P alone, no chain of bonds joined the silica to the hafnia in 3 of 16 cells. The shift of such a cell is that of two separate faces with the oxide between them, and not of a bonded gate stack.", "check_against_measurements": "This method missed its check: for six elements, differences between mean shifts were 0.32 V off, where 0.25 was allowed and predicting no change gives 0.44. That supports a large change's direction, and not its size. The other quantities are unchecked.", "limits": "There is no silicon channel, gate metal or fixed charge, and the layer was put at the interface by hand. The potentials have no explicit long-range electrostatics. PET-MAD's energies favour large dipoles more than r²SCAN's do, so it probably exaggerates differences between layers. The slab's free faces can set its gap. The melt's height is fixed by an assumed volume for each oxide, which the added thickness mostly repeats.", "note": "This is one small glass. Its step scatters from glass to glass by 0.6 to 1.2 V, depending on the layer, so only the mean of many is a prediction. A state's shares are as the DFT code divides it among the atoms, and another division would give other shares.", "zero_of_the_shifts": "The blank only adds HfO₂ to HfO₂, which should shift nothing, yet its vacuum step lies 0.26 ± 0.05 V from that of the stack with no layer, for an unknown cause. So the zero of these shifts is unsure by about that much, and those from the blank were mostly more negative than the measured ones. This layer's mean shift is negative from the blank and positive from the stack with no layer, so the calculation doesn't show which way it moves a threshold.", "threshold_shift_of_all_cells_V": {"mean": -0.209, "standard_error": 0.077, "cells": 125, "mean_from_the_stack_with_no_layer": 0.042}, "r2SCAN": {"vacuum_step_hafnia_less_silica_eV": -1.548, "slab_gap_eV": 3.783, "highest_filled_state_shares": {"Si": 0.01, "O": 0.95, "Hf": 0.03, "P": 0.0, "Ta": 0.02}, "lowest_empty_state_shares": {"Si": 0.0, "O": 0.38, "Hf": 0.61, "P": 0.0, "Ta": 0.01}, "threshold_shift_V": -0.293, "largest_force_left_eV_per_angstrom": 0.113, "dopants": {"P": {"effective_coordination_number": 3.92, "oxygen_bond_angstrom": 1.534, "share_of_its_oxygens_on_Si": 0.0, "share_of_its_oxygens_on_Hf": 0.57}, "Ta": {"effective_coordination_number": 4.99, "oxygen_bond_angstrom": 1.934, "share_of_its_oxygens_on_Si": 0.18, "share_of_its_oxygens_on_Hf": 0.71}}, "Si_O_Si_bridges": 45, "oxygens_on_one_Si": 6, "O_O_bonds": 0}, "structure_from_the_learned_potentials": {"cell_angstrom": [10.5, 10.5, 30.0], "elements": "Si O O O O Si Si O O O Si O Si O O Si Si O Si Si O O O O O O O Si O O Si O O O O O O O Si O Si Si O O Si O Si O O O O Si O O O O Si O O O Si O O Si O O Si O O Si Si Si O O O O Hf O O Hf Hf O O O O O Hf O O O O O Hf O O O Hf O O O O O O Hf O O Hf Hf Hf O O O O O Hf O O Hf Hf Hf O O Hf O O Hf O O O O Hf Hf O O Hf O Hf O Hf Hf O Hf Hf O O O O O O O O O P O O O Ta O O O O Ta O P O Ta O Ta O O Ta Ta", "tags": "1111101001001000110101010100110100111100100110101001001000011110010110111121112112111211121211222122111121221212211111122222212121221122221222221111111111111111111111111111", "positions_angstrom": [[8.631, 2.876, 12.549], [7.28, 8.89, 12.034], [4.592, 8.057, 12.074], [10.013, 8.914, 11.44], [8.344, 4.467, 12.683], [1.683, 9.349, 5.949], [9.141, 6.902, 9.586], [3.358, 4.165, 8.544], [4.925, 0.256, 5.706], [8.228, 8.163, 9.844], [9.61, 0.079, 6.133], [5.833, 0.377, 8.173], [3.414, 2.264, 11.61], [0.012, 7.313, 8.825], [5.95, 8.423, 5.377], [5.747, 9.278, 8.443], [8.11, 1.724, 9.971], [2.503, 3.494, 12.046], [7.364, 8.308, 6.221], [6.072, 1.68, 11.908], [2.105, 6.207, 7.792], [0.38, 4.688, 12.531], [8.967, 1.576, 5.955], [9.73, 2.362, 13.613], [4.511, 8.769, 7.498], [5.555, 9.036, 9.99], [7.072, 8.589, 7.804], [4.584, 9.181, 5.903], [8.421, 0.176, 10.308], [3.054, 0.976, 12.536], [1.116, 0.447, 8.254], [4.88, 2.722, 12.101], [8.209, 4.13, 6.645], [3.106, 8.949, 5.226], [9.766, 6.484, 13.764], [2.133, 8.642, 11.361], [6.569, 1.944, 10.39], [5.51, 0.165, 12.09], [8.014, 2.541, 6.877], [8.266, 6.064, 8.545], [8.5, 9.223, 10.992], [0.682, 6.831, 7.42], [0.907, 7.991, 6.342], [0.66, 0.229, 12.595], [5.722, 9.137, 11.598], [1.533, 2.036, 8.239], [0.916, 9.745, 11.311], [8.243, 2.182, 8.449], [1.542, 5.046, 10.189], [2.145, 10.183, 7.26], [6.48, 2.259, 6.469], [3.081, 0.673, 14.143], [10.131, 0.107, 7.69], [10.202, 5.732, 6.764], [7.279, 2.045, 12.909], [7.892, 6.78, 6.052], [8.597, 5.654, 6.996], [3.987, 2.076, 7.279], [8.492, 9.428, 5.813], [9.39, 6.179, 10.994], [1.788, 4.887, 11.794], [3.528, 6.655, 9.955], [9.046, 2.586, 10.989], [5.31, 1.259, 6.91], [0.48, 10.253, 5.255], [3.396, 1.994, 9.998], [3.064, 2.584, 8.477], [1.095, 10.47, 9.835], [2.616, 6.208, 12.317], [2.675, 5.5, 9.112], [3.226, 7.432, 11.397], [9.507, 5.582, 12.47], [9.307, 8.625, 18.941], [9.061, 5.719, 19.198], [1.957, 9.375, 22.961], [0.18, 7.993, 20.897], [5.404, 8.231, 17.21], [3.602, 5.925, 21.076], [8.956, 9.375, 22.959], [0.798, 9.458, 19.469], [0.335, 4.626, 19.099], [3.708, 9.049, 24.773], [3.665, 0.319, 21.065], [5.515, 3.282, 16.75], [5.637, 4.779, 19.359], [1.953, 1.403, 22.759], [1.284, 2.123, 17.213], [9.558, 3.109, 19.894], [0.437, 5.391, 21.124], [5.456, 4.124, 22.959], [7.11, 2.584, 20.658], [8.957, 4.127, 22.963], [5.541, 6.561, 20.488], [3.634, 7.477, 16.031], [3.706, 1.356, 24.714], [0.205, 6.608, 24.724], [3.708, 10.488, 23.243], [0.426, 3.998, 17.103], [7.207, 6.607, 24.719], [1.958, 4.127, 22.958], [1.535, 6.223, 18.976], [7.187, 0.162, 21.138], [1.956, 3.307, 19.231], [5.492, 1.247, 20.628], [0.209, 3.797, 24.772], [1.451, 9.249, 17.517], [5.456, 7.903, 24.349], [0.206, 10.49, 23.244], [7.659, 4.179, 19.587], [7.205, 3.798, 24.774], [2.424, 8.562, 20.112], [0.206, 9.051, 24.772], [8.954, 1.404, 22.762], [3.478, 4.977, 17.4], [4.187, 3.51, 18.619], [7.333, 5.458, 21.163], [1.447, 0.887, 18.937], [8.812, 1.375, 20.673], [8.833, 7.08, 20.683], [8.956, 7.904, 24.35], [8.958, 6.655, 22.765], [3.708, 6.607, 24.721], [5.456, 2.652, 24.349], [5.454, 1.402, 22.763], [0.206, 1.357, 24.716], [2.239, 1.713, 20.645], [7.205, 9.048, 24.774], [5.196, 5.122, 15.024], [5.454, 6.65, 22.766], [8.725, 9.637, 16.741], [8.956, 2.652, 24.348], [1.956, 7.904, 24.353], [5.303, 1.659, 18.68], [7.086, 7.869, 20.638], [0.207, 5.242, 23.25], [5.457, 9.374, 22.957], [3.707, 5.241, 23.248], [7.207, 1.356, 24.72], [0.052, 5.346, 15.252], [7.207, 5.239, 23.247], [1.955, 6.655, 22.768], [1.957, 2.652, 24.345], [7.208, 10.49, 23.246], [3.706, 3.798, 24.773], [3.988, 2.779, 20.588], [3.272, 2.166, 17.147], [7.696, 3.887, 17.688], [0.902, 6.924, 16.019], [1.8, 1.43, 14.874], [2.036, 4.831, 14.858], [6.881, 9.293, 18.344], [0.396, 9.4, 14.929], [8.336, 9.621, 18.263], [2.957, 9.621, 14.595], [6.515, 6.463, 16.958], [4.852, 7.548, 18.945], [3.536, 5.577, 15.691], [8.532, 4.903, 15.474], [6.673, 8.953, 15.502], [4.43, 1.3, 14.805], [0.204, 0.366, 21.049], [10.45, 0.744, 14.389], [6.956, 0.862, 16.15], [7.651, 10.09, 15.606], [8.536, 10.443, 14.431], [1.899, 6.842, 20.693], [10.285, 1.302, 16.226], [6.855, 4.795, 16.268], [8.752, 0.482, 18.834], [4.592, 10.084, 17.053], [1.783, 8.609, 15.843], [5.06, 1.354, 16.605]]}, "structure_after_r2SCAN": {"cell_angstrom": [10.5, 10.5, 30.0], "elements": "Si O O O O Si Si O O O Si O Si O O Si Si O Si Si O O O O O O O Si O O Si O O O O O O O Si O Si Si O O Si O Si O O O O Si O O O O Si O O O Si O O Si O O Si O O Si Si Si O O O O Hf O O Hf Hf O O O O O Hf O O O O O Hf O O O Hf O O O O O O Hf O O Hf Hf Hf O O O O O Hf O O Hf Hf Hf O O Hf O O Hf O O O O Hf Hf O O Hf O Hf O Hf Hf O Hf Hf O O O O O O O O O P O O O Ta O O O O Ta O P O Ta O Ta O O Ta Ta", "tags": "1111101001001000110101010100110100111100100110101001001000011110010110111121112112111211121211222122111121221212211111122222212121221122221222221111111111111111111111111111", "positions_angstrom": [[8.672, 2.86, 12.515], [7.288, 8.88, 12.032], [4.61, 8.054, 12.068], [10.021, 8.905, 11.404], [8.354, 4.448, 12.508], [1.683, 9.349, 5.949], [9.142, 6.907, 9.57], [3.358, 4.165, 8.544], [4.925, 0.256, 5.706], [8.203, 8.136, 9.858], [9.61, 0.079, 6.133], [5.833, 0.377, 8.173], [3.434, 2.276, 11.55], [0.012, 7.313, 8.825], [5.95, 8.423, 5.377], [5.747, 9.278, 8.443], [8.118, 1.699, 9.96], [2.466, 3.47, 11.963], [7.364, 8.308, 6.221], [6.085, 1.7, 11.914], [2.105, 6.207, 7.792], [0.406, 4.784, 12.623], [8.967, 1.576, 5.955], [9.802, 2.399, 13.578], [4.511, 8.769, 7.498], [5.554, 9.04, 9.991], [7.072, 8.589, 7.804], [4.584, 9.181, 5.903], [8.396, 0.141, 10.263], [3.069, 0.954, 12.398], [1.116, 0.447, 8.254], [4.882, 2.742, 12.084], [8.209, 4.13, 6.645], [3.106, 8.949, 5.226], [9.654, 6.512, 13.737], [2.134, 8.591, 11.347], [6.592, 1.963, 10.401], [5.542, 0.175, 12.084], [8.014, 2.541, 6.877], [8.266, 6.064, 8.545], [8.499, 9.211, 10.984], [0.682, 6.831, 7.42], [0.907, 7.991, 6.342], [0.697, 0.25, 12.49], [5.737, 9.143, 11.596], [1.533, 2.036, 8.239], [0.935, 9.71, 11.262], [8.243, 2.182, 8.449], [1.527, 5.095, 10.206], [2.145, 10.183, 7.26], [6.48, 2.259, 6.469], [3.159, 0.653, 13.991], [10.131, 0.107, 7.69], [10.202, 5.732, 6.764], [7.3, 2.072, 12.908], [7.892, 6.78, 6.052], [8.597, 5.654, 6.996], [3.987, 2.076, 7.279], [8.492, 9.428, 5.813], [9.464, 6.177, 10.95], [1.804, 4.896, 11.8], [3.548, 6.633, 9.958], [9.102, 2.501, 10.976], [5.31, 1.259, 6.91], [0.48, 10.253, 5.255], [3.449, 1.984, 9.956], [3.064, 2.584, 8.477], [1.133, 10.43, 9.804], [2.681, 6.183, 12.345], [2.675, 5.5, 9.112], [3.259, 7.416, 11.391], [9.456, 5.63, 12.434], [9.395, 8.583, 18.618], [9.155, 5.758, 18.894], [2.06, 9.491, 22.663], [0.275, 8.056, 20.605], [5.492, 8.162, 16.875], [3.7, 5.994, 20.789], [9.058, 9.491, 22.662], [0.873, 9.472, 19.142], [0.412, 4.672, 18.807], [3.81, 9.164, 24.476], [3.773, 0.373, 20.783], [5.599, 3.276, 16.484], [5.738, 4.83, 19.062], [2.055, 1.518, 22.462], [1.418, 2.168, 16.949], [9.645, 3.151, 19.595], [0.518, 5.47, 20.828], [5.559, 4.239, 22.662], [7.214, 2.632, 20.368], [9.06, 4.243, 22.665], [5.641, 6.608, 20.186], [3.805, 7.468, 15.775], [3.808, 1.472, 24.416], [0.308, 6.724, 24.427], [3.81, 10.604, 22.945], [0.454, 4.046, 16.815], [7.309, 6.723, 24.421], [2.06, 4.242, 22.66], [1.636, 6.254, 18.676], [7.292, 0.222, 20.85], [1.973, 3.294, 18.909], [5.6, 1.295, 20.336], [0.311, 3.913, 24.475], [1.528, 9.044, 17.253], [5.558, 8.018, 24.052], [0.308, 10.606, 22.946], [7.754, 4.227, 19.297], [7.307, 3.913, 24.477], [2.514, 8.618, 19.814], [0.308, 9.166, 24.475], [9.056, 1.519, 22.465], [3.507, 4.973, 17.108], [4.323, 3.548, 18.288], [7.44, 5.525, 20.867], [1.6, 0.842, 18.602], [8.916, 1.423, 20.367], [8.929, 7.129, 20.372], [9.058, 8.019, 24.053], [9.06, 6.77, 22.468], [3.81, 6.722, 24.424], [5.558, 2.767, 24.051], [5.556, 1.518, 22.466], [0.308, 1.472, 24.418], [2.325, 1.714, 20.32], [7.307, 9.164, 24.476], [5.137, 5.093, 14.78], [5.556, 6.766, 22.468], [8.799, 9.6, 16.445], [9.059, 2.767, 24.051], [2.058, 8.02, 24.056], [5.475, 1.651, 18.392], [7.183, 7.921, 20.324], [0.309, 5.358, 22.953], [5.56, 9.489, 22.66], [3.81, 5.356, 22.951], [7.309, 1.471, 24.423], [0.173, 5.112, 14.933], [7.309, 5.354, 22.95], [2.057, 6.77, 22.471], [2.059, 2.767, 24.048], [7.31, 10.605, 22.949], [3.808, 3.913, 24.476], [4.069, 2.808, 20.222], [3.405, 2.132, 16.937], [7.767, 3.904, 17.414], [1.37, 6.687, 15.44], [1.885, 1.369, 14.765], [2.103, 4.403, 14.667], [6.967, 9.269, 18.036], [0.49, 9.341, 14.749], [8.419, 9.59, 17.972], [3.068, 9.58, 14.354], [6.656, 6.441, 16.6], [4.948, 7.53, 18.624], [3.458, 5.541, 15.384], [8.59, 4.667, 15.145], [6.743, 8.938, 15.168], [4.517, 1.282, 14.598], [0.329, 0.457, 20.74], [10.511, 0.703, 14.281], [7.052, 0.836, 15.867], [7.726, 10.057, 15.325], [8.633, 10.415, 14.16], [1.992, 6.901, 20.388], [10.367, 1.258, 16.108], [6.919, 4.734, 15.949], [8.854, 0.44, 18.564], [4.673, 10.044, 16.794], [1.938, 8.519, 15.556], [5.177, 1.291, 16.39]]}, "run_times": ["melt and quench of 2 cells with the learned potential PET-MAD, 64 runs (172 atoms): 3,131 to 8,071 s each on 4 vCPUs (AMD EPYC).", "r²SCAN relaxation, 128 runs (172 atoms): 114 to 1,486 s each on 16 vCPUs (AMD EPYC, Intel Xeon).", "HSE06 single point, 4 runs (172 atoms): 612 to 1,026 s each on 16 vCPUs (AMD EPYC, Intel Xeon)."]}